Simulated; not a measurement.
{"formula": "Tb2NiAs2", "space_group": "P6_3/mmc", "property": "band gap", "method": {"name": "HSE06, without phonons or spin–orbit coupling", "program": "our DFT code", "known_error": "In our tests HSE06 closed several narrow gaps, of up to 0.3 eV, and an optical one of 0.75 eV. A zero can also be false where the real crystal has a lower symmetry."}, "notes": ["The remaining notes are on the crystal's structure and ground state.", "Tb is calculated as trivalent, with its 4f electrons held in the core, so their moment and levels are left out. Its PAW file is pslibrary's, regenerated with an added f projector that was set by agreement with VASP."], "values": {"band_gap_eV": 0.0}, "structure": {"cell": {"a": 4.086, "c": 14.331}, "sites": [["Tb", "4f", "1/3", "2/3", 0.6175], ["Ni", "2b", 0, 0, 0.25], ["As", "2a", 0, 0, 0], ["As", "2c", "1/3", "2/3", 0.25]], "relaxed_in": "r²SCAN", "starting_structure": "a calculated one from the Materials Project"}, "ground_state": {"method": "r²SCAN", "program": "our DFT code", "energy_above_hull_meV_per_atom": 28, "band_gap_eV": 0.0, "magnetic_order_without_4f_moments": "none"}, "run_times": {"this_property": ["Our DFT code, HSE06 single point with band energies (10 atoms, 98 k-points, bands at 2 k-points): 65 s on 16 vCPUs (AMD EPYC)."]}}